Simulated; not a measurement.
{"material": "amorphous Y₀.₆Mg₀.₄O₁.₃ on GaN", "family": "amorphous insulators on GaN and silicon carbide", "design": {"channel": "GaN", "host": "Y", "guest": "Mg", "share": 0.4, "nitrogen": 0}, "what": "band alignment of amorphous Y₀.₆Mg₀.₄O₁.₃ on GaN(0001)", "method": "The line-up is the mean of 10 stacks in r²SCAN, and the insulator's edges are the median of 6 vibrating cells in dielectric-dependent PBE0. All were quenched with the learned potential PET-MAD. The channel's edges are HSE06's, with spin–orbit coupling. The code is our DFT code, but for the channel's lattice and spin–orbit shift and the permittivity, which are VASP's. The interfaces are abrupt, with no interlayer. A stack has a gap if r²SCAN gives it over 0.3 eV at its one k-point. The others are averaged in, and the barriers are unsound if they are the majority. The optical permittivity is from r²SCAN in VASP.", "check_against_measurements": {"summary": "Barriers for holes were compared with 18 photoemission values from three groups, mostly of simple oxides on GaN. A change of insulator within one group's values was 0.63 eV off, against 1.03 eV for predicting no change, but among the metal oxides alone it was hardly better than predicting no change. Barriers for electrons failed the same check (1.6 eV off, no better than no change), and oxynitrides, the interface's own dipole and the other properties are unchecked.", "properties": {"barrier for holes": {"bar": "missed, with an error in a change of 0.63 eV, where 0.5 was allowed and predicting no change gives 1.03", "least_change_taken_as_resolved": "0.65 eV"}}, "failed": {"barrier for electrons": "an error in a change of 1.63 eV, against a bar of 0.50 and 1.60 for predicting no change"}}, "known_limit": "Against 12 measured cases on GaN and SiC, ten of this method's conduction edges were within about 0.8 eV, as often high as low. MgO's was about 3 eV too low, and that of an oxide of Al and Ti 1.5 eV too high. So a change in the barrier for electrons between insulators was no better than predicting none.", "caveats": ["By our own rule, a cell is partly crystallised if its cations' strongest Bragg peak is over half a perfect crystal's. Glassy ones have 0.15 to 0.4 of it, and some lie between.", "The hybrid's gaps of these glasses can miss those of real films by about 2 eV either way. Silica's is 9.9 eV against a measured 8.9 (Afanas'ev and Stesmans, 2000), and MgO's barriers on GaN are 2.3 eV for holes and 0.1 for electrons, against a measured 1.2 and 2.8 (Supardan and colleagues, 2019)."], "percent_of_stacks_with_a_gap": 100.0, "channel_gap_ev": 3.154, "values": {"electron_barrier_ev": 1.353, "hole_barrier_ev": 1.072, "insulator_gap_ev": 5.579, "density_g_cm3": 4.357, "optical_permittivity": 3.51}, "standard_errors_of_sampling": {"electron_barrier_ev": 0.123, "hole_barrier_ev": 0.102, "insulator_gap_ev": 0.069, "density_g_cm3": 0.023, "optical_permittivity": 0.009}, "partly_crystallised_but_counted_with_the_rest": {"stacks": "1 of 10", "cells_of_the_glass": "0 of 6"}, "definitions": "The barrier for holes is the channel's valence edge less the insulator's, and that for electrons is the insulator's conduction edge less the channel's. By our own rule, the glass's valence edge passes over one filled level for every 20 anions, which in oxides usually puts it 0.2 to 0.7 eV under the highest, and with nitrogen can put it further. Its conduction edge passes over up to as many empty levels that are spread over fewer than ten atoms.", "run_times": ["r²SCAN and HSE06 on the channel's crystal in our DFT code (4 atoms): 11 s on 16 vCPUs (Intel Xeon).", "melt, quench and vibrations of the glass with PET-MAD, 6 runs (108 atoms): 1,832 to 1,926 s each on 4 vCPUs (AMD EPYC).", "r²SCAN relaxation of the glass in our DFT code, 6 runs (108 atoms): 109 to 269 s each on 16 vCPUs (AMD EPYC, Intel Xeon).", "levels of the glass in our DFT code, once with HSE06 and twice with dielectric-dependent PBE0, 6 runs (108 atoms): 342 to 834 s each on 16 vCPUs (AMD EPYC, Intel Xeon).", "melt and quench of the insulator on the channel with PET-MAD, 10 runs (292 atoms): 548 to 1,705 s each on 16 vCPUs (AMD EPYC, Intel Xeon).", "r²SCAN relaxation of the stack in our DFT code, 10 runs (382 atoms): 461 to 1,445 s each on 16 vCPUs (Intel Xeon)."]}